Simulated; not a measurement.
{"material": "amorphous Si₇₅Al₂₅ oxynitride with 5% N", "family": "silicate glasses and oxynitrides", "design": {"base": "Si", "second": "Al", "second_percent": 25, "third": null, "third_percent": 0, "fourth": null, "fourth_percent": 0, "nitrogen": 5}, "nominal_atomic_percent": {"Al": 8.84, "N": 3.23, "O": 61.42, "Si": 26.51}, "method": "One cell of this glass, which learned potentials quenched from the melt and DFT then relaxed. One cell's values scatter about the glass's. Springs kept the hot anions from pairing. So fast a quench leaves more disorder than a real glass has, and the composition may really crystallise or unmix. VASP then calculated the cells in r²SCAN+rVV10 at one k-point, without spin. A cell counts as relaxed if no force is over 0.15 eV/Å. A learned potential proposes how the ions follow a strain or a field, and directions in which it slides are pinned. That can leave one cell's modulus a fifth too high. The moduli are Voigt's averages, an upper bound. Neighbours are counted within 1.32 times the cation's usual distance to its three nearest anions, and their means are over the cations. The mean bond length averages each kind of bond's median. The formation energy is from the elements' crystals and molecules, whose runs had their own cutoff and k-meshes, with no correction. The electrons' responses are plain r²SCAN's. The spectrum is of independent electrons on a finer mesh, with the empty bands raised by HSE06's shift. Tauc's line is fitted where α is 30,000 to 200,000 per cm, and no gap is given where it ends well below the cells' lowest transitions. The index is at 633 nm, from ε∞ in a finite field, with that spectrum's dispersion.", "check_against_measurements": {"summary": "Against measurements on dense films and bulk glasses of oxides and oxynitrides, this method's mean error, and its root-mean-square error in a change, were: density 1% low and 5% (45 cases); Young's modulus 18% low and 21% (29 cases); index 1% high and 3% (34 cases); dielectric constant κ 3% low and 37% (76 cases); Tauc gap 13% low and 23% (31 cases, and 1 with no value). Over amorphous materials of all sorts, they were 1% high and 2% for 50 bond lengths, and 1% high and 13% for 53 coordination numbers. No formation energy or thermal conductivity was compared.", "properties": {"density": {"bar": "met", "least_change_taken_as_resolved": "12%"}, "Young's modulus": {"bar": "missed, with an error in a change of 21% (23% among films), against a bar of 11% and 64% for predicting no change", "least_change_taken_as_resolved": "26%"}, "refractive index": {"bar": "missed, with an error in a change of 4.1% among films, against a bar of 3.5% and 19% for predicting no change", "least_change_taken_as_resolved": "7%"}, "dielectric constant κ": {"bar": "missed, with an error in a change of 37% (45% among films), against a bar of 15% and 90% for predicting no change", "least_change_taken_as_resolved": "57%"}, "Tauc gap": {"bar": "missed, with an error in a change of 23%, against a bar of 9% and 39% for predicting no change", "least_change_taken_as_resolved": "26%"}, "mean bond length": {"bar": "missed, with an error in a change of 2.7% among films, against a bar of 2% and 22% for predicting no change", "least_change_taken_as_resolved": "4%"}, "mean coordination number": {"bar": "missed, with an error in a change of 13% (15% among films), against a bar of 10% and 69% for predicting no change", "least_change_taken_as_resolved": "17%"}}}, "atoms_in_the_cell": {"Al": 9, "N": 3, "O": 61, "Si": 26}, "density_g_per_cm3": 2.182, "youngs_modulus_gpa": 61.571, "mean_coordination": 3.971, "mean_bond_length_angstrom": 1.661, "formation_energy_ev_per_atom": -2.81, "static_dielectric_constant": 4.314, "refractive_index": 1.491, "tauc_gap_ev": 5.944, "bulk_modulus_gpa": 36.618, "shear_modulus_gpa": 25.239, "electronic_dielectric_constant": 2.192, "hse06_gap_between_levels_at_gamma_ev": 4.009, "failures": [], "structure_from_the_learned_potential": {"cubic_cell_side_angstrom": 11.505, "positions_angstrom": {"Al": [[6.832, 11.46, 2.525], [9.353, 0.084, 0.27], [4.403, 6.91, 3.195], [3.88, 11.025, 5.392], [9.54, 8.356, 11.074], [9.718, 10.999, 6.738], [9.18, 4.345, 3.759], [1.644, 5.314, 7.915], [3.04, 11.301, 2.005]], "N": [[3.509, 10.272, 0.438], [2.415, 1.543, 8.414], [11.302, 11.082, 6.076]], "O": [[7.225, 10.103, 3.75], [8.546, 8.218, 4.599], [4.078, 1.227, 2.076], [9.345, 9.915, 0.175], [10.417, 6.777, 5.861], [10.755, 1.015, 0.247], [4.654, 6.372, 1.58], [2.954, 7.916, 3.027], [7.857, 3.341, 7.57], [1.939, 4.105, 9.113], [7.065, 5.579, 0.94], [8.357, 8.547, 9.612], [3.263, 10.373, 3.828], [8.934, 3.761, 9.831], [1.159, 11.054, 10.703], [5.868, 9.058, 10.833], [0.579, 4.764, 6.636], [1.339, 9.071, 5.048], [8.567, 2.821, 3.314], [9.776, 5.165, 7.793], [5.179, 3.039, 3.644], [2.59, 10.796, 6.665], [3.87, 2.833, 10.341], [3.704, 8.213, 5.558], [5.625, 0.167, 10.766], [9.009, 5.631, 2.692], [8.5, 0.503, 1.863], [5.905, 10.445, 1.553], [5.118, 5.227, 10.658], [7.868, 7.94, 2.101], [8.633, 2.915, 0.693], [3.967, 1.216, 5.186], [6.345, 1.357, 8.382], [3.237, 10.438, 9.201], [9.325, 6.855, 0.314], [6.007, 2.623, 6.064], [4.031, 5.853, 4.53], [9.846, 4.328, 5.279], [9.401, 8.855, 7.08], [6.955, 10.491, 8.918], [5.317, 3.769, 8.359], [6.493, 3.013, 10.535], [5.891, 7.766, 3.775], [7.3, 5.622, 8.71], [1.484, 0.446, 1.608], [1.46, 2.16, 10.949], [8.117, 1.049, 10.451], [8.145, 11.233, 6.042], [0.938, 9.138, 7.761], [5.499, 10.502, 5.856], [1.806, 8.603, 10.277], [5.393, 6.257, 6.704], [0.822, 6.621, 8.775], [6.431, 0.781, 4.219], [9.629, 10.826, 8.524], [2.899, 6.115, 7.047], [6.157, 7.984, 8.411], [6.527, 1.755, 1.857], [10.722, 8.523, 9.601], [5.024, 3.792, 1.222], [7.849, 6.851, 6.606]], "Si": [[8.057, 2.762, 10.705], [6.345, 2.786, 7.602], [6.613, 6.639, 7.618], [6.722, 8.999, 9.482], [5.456, 5.315, 0.753], [2.759, 8.781, 4.323], [8.137, 2.121, 1.981], [5.109, 3.755, 9.976], [0.852, 0.848, 0.174], [10.615, 5.218, 6.386], [2.356, 2.67, 9.661], [9.564, 9.256, 8.653], [6.715, 0.419, 9.619], [5.024, 2.494, 2.125], [3.95, 6.568, 5.965], [8.494, 4.533, 8.461], [9.083, 7.639, 5.99], [5.296, 1.968, 4.816], [6.859, 10.954, 5.184], [0.952, 9.995, 6.334], [2.441, 10.072, 10.625], [8.307, 6.472, 1.505], [7.309, 8.396, 3.545], [2.68, 0.025, 8.163], [0.852, 8.149, 9.045], [5.172, 10.333, 0.139]]}}, "structure_relaxed_by_dft": {"cubic_cell_side_angstrom": 11.485, "positions_angstrom": {"Al": [[6.825, 11.442, 2.528], [9.33, 0.081, 0.274], [4.392, 6.897, 3.19], [3.868, 10.997, 5.384], [9.521, 8.332, 11.05], [9.72, 11.011, 6.73], [9.164, 4.333, 3.768], [1.658, 5.309, 7.911], [3.03, 11.272, 2.004]], "N": [[3.495, 10.24, 0.442], [2.423, 1.547, 8.371], [11.302, 11.102, 6.068]], "O": [[7.21, 10.085, 3.75], [8.533, 8.196, 4.585], [4.07, 1.209, 2.059], [9.306, 9.896, 0.149], [10.422, 6.78, 5.864], [10.728, 1.018, 0.245], [4.643, 6.362, 1.579], [2.925, 7.881, 3.023], [7.837, 3.363, 7.539], [1.999, 4.112, 9.106], [7.047, 5.568, 0.909], [8.336, 8.532, 9.589], [3.251, 10.345, 3.82], [8.934, 3.746, 9.81], [1.144, 11.021, 10.678], [5.857, 9.038, 10.819], [0.606, 4.756, 6.631], [1.328, 9.036, 5.048], [8.544, 2.81, 3.336], [9.777, 5.168, 7.791], [5.155, 3.036, 3.626], [2.584, 10.767, 6.657], [3.885, 2.787, 10.325], [3.708, 8.204, 5.542], [5.609, 0.165, 10.753], [8.957, 5.607, 2.698], [8.486, 0.5, 1.863], [5.897, 10.424, 1.562], [5.084, 5.223, 10.626], [7.843, 7.924, 2.083], [8.61, 2.931, 0.709], [3.945, 1.204, 5.167], [6.349, 1.367, 8.372], [3.234, 10.408, 9.193], [9.315, 6.828, 0.306], [5.987, 2.609, 6.048], [4.021, 5.835, 4.523], [9.837, 4.336, 5.28], [9.391, 8.858, 7.062], [6.939, 10.478, 8.902], [5.296, 3.768, 8.338], [6.489, 3.022, 10.517], [5.873, 7.754, 3.769], [7.298, 5.623, 8.713], [1.479, 0.442, 1.602], [1.465, 2.143, 10.91], [8.101, 1.049, 10.448], [8.142, 11.222, 6.033], [0.933, 9.116, 7.743], [5.488, 10.488, 5.864], [1.791, 8.574, 10.26], [5.402, 6.233, 6.679], [0.801, 6.599, 8.753], [6.408, 0.776, 4.209], [9.613, 10.831, 8.516], [2.906, 6.134, 7.054], [6.138, 7.976, 8.387], [6.515, 1.753, 1.856], [10.696, 8.506, 9.579], [5.017, 3.783, 1.204], [7.851, 6.849, 6.609]], "Si": [[8.05, 2.764, 10.696], [6.331, 2.791, 7.582], [6.608, 6.627, 7.609], [6.705, 8.986, 9.463], [5.436, 5.309, 0.739], [2.744, 8.757, 4.314], [8.125, 2.122, 1.992], [5.099, 3.745, 9.958], [0.844, 0.842, 0.167], [10.62, 5.215, 6.383], [2.374, 2.658, 9.638], [9.541, 9.259, 8.637], [6.705, 0.426, 9.611], [5.008, 2.485, 2.106], [3.955, 6.556, 5.957], [8.491, 4.532, 8.449], [9.079, 7.633, 5.979], [5.271, 1.965, 4.799], [6.85, 10.937, 5.184], [0.938, 9.985, 6.321], [2.429, 10.038, 10.616], [8.288, 6.451, 1.494], [7.294, 8.382, 3.533], [2.68, 0.02, 8.154], [0.837, 8.127, 9.027], [5.158, 10.311, 0.151]]}}, "run_times": ["melt and quench on the learned potential PET-MAD-S 1.6 (with VASP's single points, to correct its pressure), 6 runs (99 to 102 atoms): 2,800 to 7,708 s each on 4 vCPUs (AMD EPYC, Intel Xeon).", "r²SCAN+rVV10 relaxation in VASP, 6 runs (99 to 102 atoms): 373 to 1,316 s each on 16 vCPUs (AMD EPYC).", "r²SCAN response to a field in VASP, 4 runs (99 atoms): 1,280 to 1,592 s each on 16 vCPUs (AMD EPYC).", "r²SCAN response to a field in VASP (again, by damped steps, as the Born charges had missed their sum rule), 3 runs (99 atoms): 1,420 to 2,184 s each on 16 vCPUs (AMD EPYC).", "r²SCAN+rVV10 force constants in VASP, 4 runs (99 atoms): 484 to 595 s each on 16 vCPUs (AMD EPYC, Intel Xeon).", "r²SCAN+rVV10 elastic constants in VASP, 5 runs (99 to 102 atoms): 884 to 1,182 s each on 16 vCPUs (AMD EPYC).", "HSE06 levels in VASP, 4 runs (99 atoms): 92 to 196 s each on 16 vCPUs (AMD EPYC).", "r²SCAN optical spectrum in VASP, 4 runs (99 atoms): 510 to 707 s each on 16 vCPUs (AMD EPYC).", "r²SCAN+rVV10 elastic constants in VASP, with no result: 1,281 s on 16 vCPUs (AMD EPYC)."]}